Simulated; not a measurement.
{"formula": "La3InSb", "space_group": "Fmmm", "property": "Mössbauer parameters", "of": {"nucleus": "121Sb"}, "method": {"name": "r²SCAN+rVV10", "program": "dft", "known_error": "In our tests its isomer shifts missed 16 measured ones by 0.5 mm/s on average, and its quadrupole couplings missed 83 measured ones of various elements, three of them Sb's, by 10% in the median."}, "notes": ["The parameters are for atoms at rest. Velocities are for the γ ray of 37.13 keV. The coupling is eQVzz, for the ground level's tabulated quadrupole moment Q of −543 mb (Stone, IAEA, INDC(NDS)-0833, 2021).", "The hyperfine field rests on the calculated magnetic order, leaves out its orbital and dipolar parts, and isn't given as a value. At Sb in Pd₂MnSb it was 15% too large (Phys. Rev. C 13, OSTI 7362589).", "The isomer shift is against InSb, from the density at the nucleus by a straight line that is fitted to the measured shifts of 16 sites. In our tests that line put InSb itself at +0.47 mm/s, and not at zero. How well it ranks similar crystals hasn't been tested.", "Spin–orbit coupling is left out, which can move the gradients at and beside In and Sb. In our tests it moved some heavy elements' by next to nothing, and Bi's in Bi₂Se₃ by over half.", "The gradients are those of the magnetic state, whose order, uneven filling of the orbitals or slight distortion can give a site a gradient or an asymmetry that the structure's symmetry forbids.", "The remaining notes are on the crystal's structure and ground state.", "r²SCAN+rVV10 can give a metal moments that are too large, or that the real one lacks, and can choose the wrong order."], "caution": "The crystal's structure or ground state is in some doubt; see the notes after the results.", "structure": {"cell": {"a": 7.654, "b": 9.831, "c": 16.99}, "sites": [["La", "8i", 0, 0, 0.1877], ["La", "16m", 0, 0.1855, 0.4044], ["In", "8g", 0.1878, 0, 0], ["Sb", "8f", 0.25, 0.25, 0.25]], "relaxed_in": "r²SCAN+rVV10", "starting_structure": "a calculated one from the Alexandria database"}, "values": {"sites": {"Sb": {"isomer_shift_mm_per_s": 1.21, "quadrupole_coupling_mm_per_s": -2.26, "Vzz_1e21_V_per_m2": 5.16, "asymmetry": 0.3, "Vzz_axis": "along a", "contact_hyperfine_field_T": null}}}, "ground_state": {"method": "r²SCAN+rVV10", "program": "dft", "energy_above_hull_meV_per_atom": 91, "magnetic_order": "ferromagnetic", "kind_of_order_is_decided_in_this_method": false}, "notes_on_the_results": {"notes": ["At Sb the calculation gives a contact hyperfine field of −0.8 T, counted as positive along the crystal's net spin moment.", "By Löwdin's projections, Sb's valence shell holds 1.49 s and 3.70 p electrons, of which the p orbital along the axis of Vzz holds 1.17 electrons, and the two across it 1.26 each on average. These counts move charge from anions to cations, so they compare only between sites with like neighbours, and to about 0.03 electron. In our tests an imbalance of under 0.2 electron followed the gradient poorly. In a few test crystals an s electron was worth about −19 mm/s of shift, and a p electron +1.", "The remaining notes are on the crystal's structure and ground state.", "The crystal's relaxation began in space group C2/m with 10 atoms in the primitive cell, and ended within 0.03 Å of the higher symmetry of space group Fmmm.", "The magnetic order is undecided, since the lowest states are too close to rank with confidence."]}, "run_times": {"this_property": ["r²SCAN+rVV10 single point with electric field gradients, 2 runs (10 atoms, spin-polarised): 82 s (600 k-points) and 3.5 min (1,521 k-points) on 16 vCPUs (AMD EPYC).", "r²SCAN+rVV10 single point (10 atoms, 360 k-points, spin-polarised): 63 s on 16 vCPUs (AMD EPYC).", "Together these used 95 vCPU-minutes."]}}